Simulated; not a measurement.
{"formula": "Li4MnNp3Se8", "space_group": "R-3m", "property": "electric field gradients and quadrupole couplings", "method": {"name": "r²SCAN", "program": "dft", "known_error": "In our tests on 74 crystals, none a known magnet or with a U, 83 quadrupole couplings lay typically 10% from the measured ones, but small ones can be far off, and in four salts with nearly degenerate d orbitals Fe's Mössbauer splittings were mostly 1.6 to 3 times too large."}, "notes": ["The gradients are for atoms at rest. Vzz is the tensor's principal value of largest size. A coupling is the size of eQVzz/h, for the isotope's tabulated quadrupole moment Q (Stone, IAEA, INDC(NDS)-0833, 2021). A site's number counts its element's sites in the structure's order.", "Spin–orbit coupling is left out, which can move the gradients at and beside Np. In our tests it moved some heavy elements' by next to nothing, and Bi's in Bi₂Se₃ by over half.", "The gradients are those of the magnetic state, whose order, uneven filling of the orbitals or slight distortion can give a site a gradient or an asymmetry that the structure's symmetry forbids. Where it makes a site's atoms differ, the largest is given. An NQR line leaves out the hyperfine field of that order, which would split it.", "The remaining notes are on the crystal's structure and ground state.", "A partly filled 5f shell has several states in r²SCAN, and a calculation can end in one that is up to 0.1 eV per atom above the lowest, with another gap and another ranking of the magnetic orders.", "The ground state's moments on neptunium are the spins alone, without the orbital moments that spin–orbit coupling brings. The real moments on neptunium, and their order, may be quite different, or they may vanish.", "Without a U, r²SCAN can turn an insulating sulfide or selenide with moments into a metal, as r²SCAN did GaV₄S₈ in our tests, though most such metals had no gap in HSE06 either.", "r²SCAN can give a metal moments that are too large, or that the real one lacks, and can choose the wrong order."], "caution": "Some of these results are doubtful; see the notes after them.", "values": {"sites": {"Li1": {"Vzz_1e21_V_per_m2": 0.01}, "Li2": {"Vzz_1e21_V_per_m2": 0.03}, "Mn": {"Vzz_1e21_V_per_m2": 0.13, "asymmetry": 0.0, "Vzz_axis": "along c", "isotope": "55Mn", "quadrupole_coupling_size_MHz": 1.02, "highest_NQR_line_MHz": 0.305}, "Np": {"Vzz_1e21_V_per_m2": null}, "Se1": {"Vzz_1e21_V_per_m2": 0.11, "asymmetry": 0.0}, "Se2": {"Vzz_1e21_V_per_m2": 4.87, "asymmetry": 0.12}}}, "structure": {"cell": {"a": 8.12, "c": 19.513}, "sites": [["Li", "3a", 0, 0, 0], ["Li", "9e", 0.5, 0, 0], ["Mn", "3b", 0, 0, 0.5], ["Np", "9d", 0.5, 0, 0.5], ["Se", "6c", 0, 0, 0.2528], ["Se", "18h", 0.1619, 0.8381, 0.5839]], "relaxed_in": "r²SCAN", "starting_structure": "a calculated one from the Alexandria database"}, "ground_state": {"method": "r²SCAN", "program": "dft", "energy_above_hull_meV_per_atom": 13, "magnetic_order": "antiferromagnetic"}, "notes_on_the_results": {"notes": ["In 10²¹ V/m², Vzz comes out as −4.08 (asymmetry 0.35) at Np. That isn't given as a value, since the f shell may be partly filled, and this calculation can't be relied on for which of its orbitals are filled.", "By Löwdin's projections, Mn's d orbitals hold 5.33 electrons, and dxy + dx²−y² − (dxz + dyz)/2 − dz² is +0.02, with z along the axis of Vzz. These counts move charge from anions to cations, so they compare only between sites with like neighbours, and to about 0.03 electron. A positive imbalance makes Vzz more positive, but uneven p orbitals, which aren't counted, often outweigh it.", "At Li1, Li2, Se1 and Se2, a coarser mesh of k-points may change the gradient by up to a quarter, or by 0.04 × 10²¹ V/m² where it is small.", "At Li1 the asymmetry comes out as 0.00, and 7Li's coupling and highest NQR line as 0.0093 and 0.0047 MHz. Only Vzz is given as a value, and it shows only that the gradient is near zero, since in a metal so small a one may be mostly the k-mesh's noise.", "At Li2 the asymmetry comes out as 0.16, and 7Li's coupling and highest NQR line as 0.029 and 0.015 MHz. Only Vzz is given as a value, and it shows only that the gradient is near zero, since in a metal so small a one may be mostly the k-mesh's noise.", "The remaining notes are on the crystal's structure and ground state.", "The Mn ions lie on a symmetry axis and, by a rough count from the net moment, may have their d level partly filled, and no run started from a Jahn–Teller distortion that alternates from ion to ion. So r²SCAN could have missed a gap that needs such a distortion, or an order of the orbitals or charges.", "The ground state's Fermi level lies about 0.3 eV below a gap of about 0.8 eV, with 2 holes between them for every 32 atoms. r²SCAN puts the filled 5f levels of neptunium too high and the empty ones too low, which can close a gap."]}, "run_times": {"this_property": ["r²SCAN single point with electric field gradients, 2 runs (32 atoms, spin-polarised): 67 s (108 k-points) and 3.0 min (196 k-points) on 16 vCPUs (Intel Xeon).", "r²SCAN single point (32 atoms, 338 k-points, spin-polarised): 3.8 min on 16 vCPUs (Intel Xeon).", "Together these used 2.1 vCPU-hours."]}}